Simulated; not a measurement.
{"material": "amorphous Ta₅₆W₂₅Ge₁₉ oxide", "nominal_atomic_percent": {"Ge": 5.38, "O": 71.67, "Ta": 15.86, "W": 7.08}, "how_its_cells_were_made": "The learned potential PET-MAD-S 1.6 cooled 6 melts of about 100 atoms (starting temperature 3900 to 4300 K) at 85 to 95 K/ps, with its pressure corrected to DFT's, to 45% of their starting temperature, and then to 300 K in a few ps. VASP, in r²SCAN+rVV10 without spin, then relaxed each glass's atoms and volume at 0 K. Springs kept the hot anions from pairing. So fast a quench leaves more disorder than a real glass has, and the composition may really crystallise or unmix.", "cell": "Number 6 of 6. One cell's values scatter about the glass's.", "atoms_in_the_cell": {"Ge": 5, "O": 71, "Ta": 16, "W": 7}, "structure": {"method": "A learned potential's quench, last relaxed in r²SCAN+rVV10 by our DFT code.", "cubic_cell_side_angstrom": 11.134, "positions_angstrom": {"Ge": [[5.38, 8.83, 1.69], [10.7, 3.76, 8.9], [2.79, 10.25, 10.09], [8.54, 7.97, 7.82], [0.04, 6.84, 9.02]], "O": [[1.8, 3.94, 3.7], [6.51, 1.63, 3.2], [9.72, 4.01, 7.4], [4.03, 8.1, 0.74], [4.18, 2.65, 4.24], [7.47, 6.65, 7.56], [7.07, 9.75, 2.68], [4.17, 2.32, 8.1], [1.03, 6.84, 5.32], [0.04, 2.21, 5.92], [4.7, 6.82, 6.29], [3.65, 6.74, 8.55], [1.23, 3.46, 8.52], [4.54, 9.89, 9.95], [3.83, 10.76, 7.13], [5.65, 2.96, 10.23], [2.58, 8.57, 6.37], [3.82, 4.4, 2.21], [9.3, 3.58, 2.1], [6.27, 2.86, 6.34], [3.21, 6.96, 3.7], [1.95, 6.3, 10.91], [10.14, 2.39, 9.79], [1.31, 6.3, 7.97], [5.69, 7.41, 9.78], [11.0, 7.76, 10.5], [7.95, 1.84, 0.38], [5.79, 4.81, 8.27], [1.65, 0.82, 8.03], [11.09, 9.99, 6.79], [9.63, 9.16, 2.12], [7.91, 10.84, 4.84], [3.01, 3.29, 10.62], [4.6, 1.86, 1.45], [8.03, 8.69, 9.32], [10.25, 10.73, 4.46], [3.01, 5.01, 5.72], [7.69, 2.27, 8.75], [0.35, 10.91, 1.89], [2.05, 9.41, 8.77], [8.42, 9.13, 6.53], [8.27, 2.76, 4.36], [1.78, 0.21, 5.41], [0.69, 7.89, 1.68], [6.56, 9.07, 0.39], [5.76, 7.43, 2.65], [1.39, 9.34, 3.74], [10.6, 5.3, 9.75], [7.25, 6.93, 4.88], [5.24, 0.39, 4.83], [5.29, 8.87, 4.95], [5.86, 8.9, 7.81], [0.49, 4.32, 1.05], [5.22, 5.25, 4.28], [9.87, 10.73, 10.81], [7.03, 11.06, 9.77], [2.83, 0.82, 10.34], [0.17, 1.97, 3.22], [4.7, 5.41, 11.1], [0.42, 5.92, 2.81], [6.62, 0.32, 6.91], [8.83, 0.79, 2.39], [6.54, 3.76, 1.59], [4.61, 10.27, 2.26], [10.16, 7.46, 7.77], [10.29, 4.34, 4.54], [9.6, 6.23, 0.94], [8.75, 1.52, 6.28], [2.65, 0.81, 3.04], [9.3, 0.08, 8.24], [1.75, 9.66, 0.19]], "Ta": [[4.54, 3.53, 0.51], [0.97, 0.17, 3.7], [1.47, 7.48, 3.61], [2.53, 6.69, 6.59], [0.07, 3.8, 2.87], [3.7, 6.81, 10.55], [5.62, 6.69, 8.01], [1.84, 10.3, 7.01], [2.56, 2.17, 9.02], [11.05, 9.59, 0.7], [4.5, 0.85, 3.02], [8.81, 0.99, 9.82], [5.35, 10.19, 6.37], [6.01, 2.95, 8.33], [9.4, 10.73, 6.37], [6.94, 1.53, 5.22]], "W": [[0.16, 6.2, 0.87], [3.59, 4.29, 4.02], [9.74, 3.11, 5.77], [7.8, 2.6, 2.02], [6.33, 9.41, 9.76], [8.66, 10.35, 3.12], [5.62, 7.07, 4.46]]}}, "density": {"method": "The volume that VASP's r²SCAN+rVV10 gave after the learned potential's quench.", "known_error": "It was 4% from the measured density (root mean square) in 45 oxide glasses and dense films.", "g_per_cm3": 6.84}, "thermal_conductivity": {"method": "Calculated by the harmonic theory of Allen and Feldman, in r²SCAN+rVV10 without spin, by our plane-wave PAW DFT code. That relaxed the cell's atoms again at its volume, to 0.003 eV/Å, and found its force constants by perturbation theory, at 500 eV and Γ. They were interpolated to 4×4×4 wavevectors, with the long-ranged forces of the Born charges. A mode's diffusivity sums its couplings to the others by the heat flux, and we gave that sum's delta function a Gaussian's standard deviation of 1.1 meV, which is four spacings of the lower half of the modes. The modes have Bose–Einstein statistics, and the structure is frozen at every temperature. Anharmonicity, the long free paths of sound waves, any electrons' heat and a film's interfaces are left out.", "known_error": "It usually reads low, and it failed its check on films. For about 55 bulk oxide glasses at room temperature, it gave a median 0.8 of the measured value, and 0.65 to 1.1 for eight in ten. About a quarter of those were measured as diffusivities, which we multiplied by our own heat capacities. For 19 oxide and nitride films the median was 0.8 too, but that range was 0.5 to 1.6, and it predicted the changes between one laboratory's films no better than assuming none. In–Zn and In–Ga–Zn oxides read 0.45 to 0.75, and no oxide of Hf or Zr could be checked. Other temperatures are nearly unchecked, and the cold values can be much lower still, as Si₃N₄'s was at 100 K.", "at_300_k_w_per_m_k": 0.652, "along_x_y_and_z_at_300_k_w_per_m_k": [0.628, 0.633, 0.696], "by_temperature_w_per_m_k": {"100 K": 0.35, "150 K": 0.466, "200 K": 0.548, "250 K": 0.607, "300 K": 0.652, "400 K": 0.713, "500 K": 0.749, "600 K": 0.772}}, "dielectric_response": {"method": "Perturbation theory in r²SCAN+rVV10 by our DFT code, on a shifted 2×2×2 mesh, with the ions' part from the harmonic modes at Γ. One soft mode can dominate that part in a cell.", "known_error": "These weren't themselves checked against measurements. In 356 oxide cells both constants were a median 2% above those of a method in VASP, whose static constant erred by about 25% against measured oxides. That one was 1.6 to 1.8 times too high for five of nine films with much La or Zr, and only 0.4 to 0.6 of the four highest measured constants, those of Nb₂O₅, SrTa₂O₆, LaLuO₃ and a bismuth borate.", "electronic_dielectric_constant": 4.16, "static_dielectric_constant": 21.5, "mean_born_charges_e": {"Ge": 4.24, "O": -2.35, "Ta": 6.53, "W": 5.89}}, "run_times": ["r²SCAN+rVV10 relaxation, perturbation theory with a field and Allen–Feldman sums in our DFT code (99 atoms): 582 s on 16 vCPUs (AMD EPYC)."]}